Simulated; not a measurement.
{"formula": "Ca8AsP3I4", "space_group": "R-3m", "property": "point defect", "of": {"defect": "I vacancy", "site": ["I", "9d", 0.5, 0, 0.5]}, "method": {"name": "DD-RSH-CAM supercell at one k-point, with the atoms held where r²SCAN+rVV10 left them after a search in PBEsol, and corrected for its size", "program": "VASP 6.6.1, with our DFT code for the band gap and the permittivities, and pydefect 0.10.1 for the correction", "known_error": "Seven anion vacancies' levels were 0.2 eV from measured ones on average."}, "notes": ["Charges from +1 to −1 were calculated, in a supercell of 64 atoms whose images lie 12.4 Å apart. There, at one mean-value k-point, away from Γ, VASP relaxed seven defect structures with PBEsol, and then, with r²SCAN+rVV10, the best at each charge that the defect held. A relaxation stops, often at its first step in the second functional, once it is predicted to gain under 4 meV more in the first or 8 meV in the second, and that gain is counted. One that runs out of steps may have up to 50 meV left. The size correction (after Kumagai and Oba) uses a static permittivity of 9.9 to 11.7 by axis. Of two sites it is on the one that is lowest at a charge of +1, by 0.12 eV in PBEsol. Its other charges were started only there, and on another site its levels may differ.", "The remaining notes are on the crystal's structure and ground state.", "The gap in r²SCAN+rVV10 is typically 20 to 30% too narrow, by our tests."], "structure": {"cell": {"a": 8.6, "c": 22.118}, "sites": [["Ca", "6c", 0, 0, 0.2697], ["Ca", "18h", 0.1648, 0.8352, 0.6026], ["As", "3a", 0, 0, 0], ["P", "9e", 0.5, 0, 0], ["I", "3b", 0, 0, 0.5], ["I", "9d", 0.5, 0, 0.5]], "relaxed_in": "r²SCAN+rVV10", "starting_structure": "a calculated one from the Alexandria database"}, "values": {"host_band_gap_eV": 2.75, "stable_charges": [1, 0, -1], "transition_levels": [{"charges": "+1/0", "above_valence_band_eV": 1.67, "below_conduction_band_eV": 1.08}, {"charges": "0/-1", "above_valence_band_eV": 2.55, "below_conduction_band_eV": 0.2}]}, "ground_state": {"method": "r²SCAN+rVV10", "program": "our DFT code", "energy_above_hull_meV_per_atom": 1, "magnetic_order": "none"}, "notes_on_the_results": {"notes": ["VASP then ran DD-RSH-CAM on three of the defect's structures and on the perfect cell, with the atoms held. Those are the states that were stable in r²SCAN or might become so, and the hybrid hasn't tested any other charge. The valence-band top is the perfect cell's highest level, moved by r²SCAN's step from its k-point to the true top, and the gap of 2.7 eV is DD-RSH-CAM's by our DFT code. These values leave out spin–orbit coupling, which narrows the ground state's gap by 0.06 eV. DD-RSH-CAM's share of exact exchange falls from 100% at short range to 18% at long range, which is the inverse of the crystal's electronic permittivity, and is half way between at 0.4 Å.", "As the Fermi level rises through the gap, the defect's charge goes from +1 to 0, then −1. (+1/0) lies 1.67 eV above the valence-band top and 1.08 eV below the conduction-band bottom. (0/−1) lies 2.55 eV above the valence-band top and 0.20 eV below the conduction-band bottom.", "Counting from the valence-band top, the study from r²SCAN+rVV10's energies, in HSE06's gap of 2.3 eV, has (+1/0) at 1.32 eV. That puts (+1/0) 0.94 eV below HSE06's conduction-band bottom.", "At a charge of +1, its 6 nearest Ca (at first 3.37 Å away) move about 0.1 Å outwards. At a charge of 0, with one unpaired electron, its 6 nearest Ca (at first 3.37 Å away) move by under 0.05 Å on average. At a charge of −1, its 6 nearest Ca (at first 3.37 Å away) move about 0.15 Å inwards."]}, "run_times": {"this_property": ["Our DFT code, r²SCAN DFPT permittivity and Born charges with their ground state (16 atoms, 50 k-points, further k-points of its own for the field's response): 37 s on 16 vCPUs (Intel Xeon).", "Our DFT code, RPA@r²SCAN dielectric matrix at one q-point with its ground state (16 atoms, 1 k-point, 1,970 empty bands, 150 eV screening cutoff): 48 s on 16 vCPUs (Intel Xeon).", "Our DFT code, DD-RSH-CAM single point (16 atoms, 25 k-points): 58 s on 16 vCPUs (Intel Xeon).", "Our DFT code, r²SCAN single point, 2 runs (16 atoms): 11 s (25 k-points) and 24 s (108 k-points) on 4 vCPUs (Intel Xeon).", "Our DFT code, r²SCAN single point with band energies (16 atoms, 25 k-points, bands at 35 k-points): 10 s on 16 vCPUs (Intel Xeon).", "Our DFT code, r²SCAN single point with band energies, 2 runs (16 atoms): 10 s (25 k-points, bands at 3 k-points) and 22 s (50 k-points, bands at 4 k-points) on 4 vCPUs (Intel Xeon).", "Our DFT code, HSE06 single point (16 atoms, 25 k-points): 54 s on 16 vCPUs (Intel Xeon).", "Our DFT code, r²SCAN DFPT Γ-point phonons, permittivity and Born charges with their ground state (16 atoms, 50 k-points, further k-points of its own for the field's response): 1.8 min on 16 vCPUs (Intel Xeon).", "pydefect, finite-size charge corrections, 9 runs: 1 to 3 s each on 4 vCPUs (AMD EPYC), summing to 20 s.", "Its runs, timed or not, include those on the perfect crystal, and the semilocal search for the defect's structures."]}}